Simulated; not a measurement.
{"step": "H2O* → OH* + H*", "face": "Ir(100)", "about": "Part of a network of reactions for the thermal atomic layer deposition of Ir on itself. The slab was cut from the crystal at rev-vdW-DF2's lattice (a = 3.859 Å), and is 7.7 Å thick, with its lowest 60% of atoms held. In rev-vdW-DF2 its surface energy is 22% above that of the lowest face that was tried, (111). In rev-vdW-DF2's tests of this slab with Cl, CO and an adatom, a finer k-mesh than the energies' moved an energy of adsorption by up to 0.009 eV (0.5%), a wider cell (where the site was the same) by 0.02 eV (0.9%), and more held layers by 0.06 eV (3.3%), where the percentages are of those energies' mean size. This face is as it was cut. A real clean Ir(100) takes on a denser, nearly hexagonal top layer, which many adsorbates undo, and which wasn't calculated.", "method": "Plane-wave PAW DFT in our DFT code. rev-vdW-DF2 made the structures and vibrations, from starts that learned potentials proposed, and r²SCAN+rVV10, optB88-vdW and RPBE are single points on those structures. optB88-vdW is close kin to rev-vdW-DF2, so their agreement shows little, and RPBE has no dispersion, so it binds large fragments too weakly. A star marks what is adsorbed. Each fragment is alone in its cell on a clean face, where a film that grows is crowded and rough. Energies are electronic, with no zero-point energy unless they say so. The slab is Ir80, with its lowest 48 atoms held, in a cell of 1.19 nm² by 22.5 Å, with a dipole correction. Its k-mesh is 2×2 shifted for structures and 3×3 shifted for energies, which are extrapolated from a Gaussian smearing of 0.2 eV. Each energy had a search for lower electronic states. rev-vdW-DF2's also tested for a magnet, and the other methods have spin only where it found one. Wavenumbers are with the slab held still, so by the reduced mass the stretch of a bond to one of its atoms is too low, by up to about half where that atom is much the lighter. Reactants and products are each at their lowest found, and apart, from runs that aren't among those timed here. Free molecules and solids were relaxed in rev-vdW-DF2 too, in cells and meshes of their own, and each method has one cutoff for them and the slab. Atoms count as bonded within 1.22 times the sum of their covalent radii plus 0.1 Å, and hollows of different stacking aren't told apart.", "search": "The learned potential PET-MAD began 18 scans and 40 guesses with the bonds half made, and refined the lowest, which it also tried at 24 other places. Another learned potential climbed from 32 copies of the lowest tops. DFT tried 4 of the lowest paths, and a lower one may exist. Moves between sites and conformers are taken to be faster than the step. One calculator jumped between all these structures, which is the likely cause of any warning on its trajectory's energy.", "known_errors": ["Against 15 barriers of small molecules on Ru, Rh, Ir and NiAl, derived from measurements (three are those of functionals that match molecular beams, one of them RPBE), the mean absolute error was 0.41 eV (46% of the mean size) in rev-vdW-DF2, 0.50 (55%) in r²SCAN+rVV10, 0.35 (39%) in optB88-vdW and 0.16 (18%) in RPBE. On average rev-vdW-DF2 put the 7 from the gas 0.56 eV (77%) too low, the 5 splittings on the surface 0.29 eV (31%) too low and the 3 recombinations 0.28 eV (22%) too high. In rev-vdW-DF2, 29 differences between them of over 0.2 eV (0.87 on average) were 58% off, and 86% had the right sign. So rev-vdW-DF2 missed our pass mark (0.2 eV and 25%, with differences under 50% off and 85% right in sign). RPBE met it. Trends between faces are barely tested. No measured case had a halogen, a precursor or a large ligand, or was on Mo or a silicide.", "A random 162 steps were searched again on PET-MAD alone, about three times as hard and from another seed. In rev-vdW-DF2 its top was over 0.1 eV lower (about 14% of a typical barrier) in 24, and that much higher in 11. Only 10 of the lower ones were converged saddles that lead to the products, and those were at most 0.5 eV lower.", "As a test of the program alone, VASP made r²SCAN+rVV10 single points on the same structures for 1099 steps of smaller fragments without spin. Its barriers differed from our DFT code's by a mean 0.004 eV (0.6% of their mean size), and by at most 0.03."], "outcome": "The top is a saddle that was converged on DFT's forces, with a negative curvature along its mode. DFT relaxations from its two sides gave the structures before and after it. Those could stop at 0.05 eV/Å, so either may be a shelf and no true minimum.", "top_above_the_reactants_eV": {"rev-vdW-DF2": 0.7, "r²SCAN+rVV10": 0.77, "optB88-vdW": 0.71, "RPBE": 0.77, "range": "0.07 eV, 9% of their mean size (0.07 eV without RPBE)"}, "top_above_the_free_molecule_eV": {"rev-vdW-DF2": 0.14, "r²SCAN+rVV10": 0.05, "optB88-vdW": 0.15, "RPBE": 0.63, "range": "0.58 eV, 239% of their mean size (0.10 eV without RPBE)", "signs": "agree"}, "reaction_energy_eV": {"rev-vdW-DF2": -0.44, "r²SCAN+rVV10": -0.57, "optB88-vdW": -0.43, "RPBE": -0.27, "range": "0.30 eV, 70% of their mean size (0.14 eV without RPBE)", "signs": "agree"}, "rates": {"about": "By transition-state theory, at kT/h over the highest in free energy of the top and the two sides, with no tunnelling, diffusion or count of equivalent paths. Where two fragments meet, a constant is per site, and is to be multiplied by both coverages. The adsorbate's atoms vibrate harmonically on a rigid slab, with imaginary modes and those under 50 cm⁻¹ raised to that, which understates the entropy of what is loosely bound.", "°C": [200, 300, 400], "forward": {"rev-vdW-DF2_zero_point_change_to_the_top_eV": -0.17, "rev-vdW-DF2_prefactor_over_the_top_at_300_°C_per_s": "4.9e+11", "log10_rate_constant_per_s": {"rev-vdW-DF2": [6.1, 7.1, 7.8], "r²SCAN+rVV10": [5.3, 6.5, 7.2], "optB88-vdW": [6.0, 7.0, 7.7], "RPBE": [5.3, 6.4, 7.2], "range": [0.8, 0.7, 0.6], "range_without_RPBE": [0.8, 0.6, 0.6]}}, "backward": {"rev-vdW-DF2_zero_point_change_to_the_top_eV": -0.07, "rev-vdW-DF2_prefactor_over_the_top_at_300_°C_per_s": "2.0e+13", "log10_rate_constant_per_s": {"rev-vdW-DF2": [1.8, 3.8, 5.3], "r²SCAN+rVV10": [-0.4, 2.1, 3.8], "optB88-vdW": [1.8, 3.8, 5.3], "RPBE": [2.8, 4.7, 6.0], "range": [3.2, 2.6, 2.2], "range_without_RPBE": [2.2, 1.7, 1.5]}}, "from_the_gas": {"about": "Of an ideal gas that is trapped at every collision, and then either leaves or takes this step, on 15 sites a nm².", "collisions_per_site_and_s_at_10_Pa": [19000.0, 17000.0, 16000.0], "log10_chance_per_collision": {"rev-vdW-DF2": [-3.4, -3.3, -3.1], "r²SCAN+rVV10": [-2.5, -2.5, -2.5], "optB88-vdW": [-3.6, -3.4, -3.2], "RPBE": [-8.6, -7.6, -6.8], "range": [6.1, 5.1, 4.3], "range_without_RPBE": [1.1, 0.9, 0.7]}}}, "in_rev-vdW-DF2": {"apart": {"H2O*": "O to 1 Ir", "H*": "H to 2 Ir", "OH*": "O to 2 Ir"}, "along_the_path": {"before": {"eV_against_the_top_on_the_structures_mesh": -0.68, "parting_O1–H3_Å": 0.98, "bonded": "O to 1 Ir"}, "top": {"eV_against_the_top_on_the_structures_mesh": 0.0, "parting_O1–H3_Å": 1.46, "bonded": "O to 1 Ir; H to 1 Ir"}, "after": {"eV_against_the_top_on_the_structures_mesh": -0.55, "parting_O1–H3_Å": 3.15, "bonded": "O to 1 Ir; H to 1 Ir"}}, "at_the_top": {"bonds_to_the_slab_Å": {"O1–Ir(s)": [2.08], "H3–Ir(s)": [1.74]}, "own_bonds_Å": {"O1–H2": 0.98}, "bader_charge_e": -0.17, "bader_charges_e": {"O1": -0.94, "H2": 0.55, "H3": 0.21}, "work_function_eV": {"clean": 5.81, "with_it": 5.69}, "d_band_centre_of_the_bonded_atoms_when_clean_eV": -2.02, "largest_move_of_a_slab_atom_Å": 0.09, "wavenumbers_cm-1": "953i 101 223 371 443 783 841 1184 3585", "structure_Å": "O1 0.00 0.00 2.08; H2 -0.89 0.12 2.47; H3 -0.02 -1.35 1.54; Ir(s) -0.11 0.58 0.09; Ir(s) -0.10 -2.17 0.01"}}, "notes": ["No barrier was sought between the gas and its adsorbed state."], "run_times": ["a search for a fragment's poses with the learned potential PET-MAD (83 atoms): 185 s on 16 vCPUs (Intel Xeon).", "a search for a step's saddles with the learned potential PET-MAD (83 atoms): 847 s on 16 vCPUs (Intel Xeon).", "rev-vdW-DF2 search for a saddle and its ends in our DFT code, with the learned potential PET-MAD choosing the steps, 2 runs (83 atoms): 708 to 1,118 s each on 16 vCPUs (AMD EPYC).", "rev-vdW-DF2 relaxation of a slab in our DFT code (80 atoms): 58 s on 16 vCPUs (Intel Xeon).", "rev-vdW-DF2 single point on a slab in our DFT code, with a search for lower electronic states, 3 runs (80 to 83 atoms): 42 to 1,777 s each on 16 vCPUs (AMD EPYC, Intel Xeon).", "r²SCAN+rVV10 single point on a slab in our DFT code, with a search for lower electronic states, 2 runs (80 to 83 atoms): 184 to 347 s each on 16 vCPUs (AMD EPYC, Intel Xeon).", "optB88-vdW single point on a slab in our DFT code, with a search for lower electronic states, 2 runs (80 to 83 atoms): 99 to 149 s each on 16 vCPUs (Intel Xeon).", "RPBE single point on a slab in our DFT code, with a search for lower electronic states, 2 runs (80 to 83 atoms): 84 to 100 s each on 16 vCPUs (Intel Xeon).", "searches for saddles and their ends with a learned potential, and not DFT (83 atoms): 16 s on one shared H100.", "rev-vdW-DF2 force constants of an adsorbate by finite differences in our DFT code (83 atoms): 1,403 s on 16 vCPUs (Intel Xeon)."]}